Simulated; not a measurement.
{"formula": "Y2Ir3Ge", "space_group": "R-3m", "property": "plasma frequency and Fermi velocity", "method": {"name": "r²SCAN", "program": "The DFT code and BoltzTraP2 26.3.1", "known_error": "In our tests on 28 metals, its plasma frequencies missed the measured ones by 13% in the median and were mostly too high, most of all in the magnets Fe and FeSn, at 1.7 and 2.6 times the measured."}, "notes": ["BoltzTraP2 interpolated the bands from 580 irreducible k-points. The sums over the Fermi surface are at 300 K, without spin–orbit coupling. The plasma frequency is Drude's, unscreened. All electrons are taken to have one mean free path λ, which isn't calculated. Correlations that make electrons heavier are left out."], "structure": {"cell": {"a": 5.547, "c": 12.022}, "sites": [["Y", "6c", 0, 0, 0.3742], ["Ir", "9d", 0.5, 0, 0.5], ["Ge", "3a", 0, 0, 0]], "relaxed_in": "r²SCAN", "starting_structure": "a calculated one from the Alexandria database"}, "values": {"plasma_frequency_eV": 4.42, "rms_fermi_velocity_1e5_m_per_s": 4.75, "resistivity_times_mean_free_path_1e-16_ohm_m2": 12.7, "lowest_plasma_frequency_eV": 3.72, "highest_plasma_frequency_eV": 5.56, "resistivity_times_mean_free_path_along_best_axis_1e-16_ohm_m2": 8.33, "resistivity_times_mean_free_path_along_worst_axis_1e-16_ohm_m2": 17.3}, "ground_state": {"method": "r²SCAN", "program": "dft", "energy_above_hull_meV_per_atom": 52, "magnetic_order": "none"}, "notes_on_the_results": {"notes": ["The plasma frequency is 3.72 eV in the ab plane and 5.56 along c, with a root mean square of 4.42. On their own k-mesh, these sums have 0.59 states per eV and atom at the Fermi level.", "The resistivity times λ is 17.3 × 10⁻¹⁶ Ω m² in the ab plane and 8.33 along c, with a harmonic mean of 12.7."]}, "run_times": {"this_property": ["r²SCAN single point with band energies, 2 runs (6 atoms, 484 k-points): 16 s (bands at 85 k-points) and 25 s (bands at 231 k-points) on 4 vCPUs (Intel Xeon).", "r²SCAN single point with band energies, 3 runs (6 atoms, 484 k-points): from 9 s (bands at 320 k-points) to 17 s (bands at 580 k-points) on 16 vCPUs (Intel Xeon), summing to 36 s.", "BoltzTraP2, band interpolation and Boltzmann transport, 3 runs (6 atoms, 5 bands): from 3 s (85 irreducible k-points) to 5 s (580 irreducible k-points) on 4 vCPUs (AMD EPYC), summing to 12 s.", "Together these used 13 vCPU-minutes."]}}